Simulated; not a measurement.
{"formula": "LaMgZn", "space_group": "P-62m", "property": "surface energy and work function", "of": {"face": "(1 1 -2 1)", "terminations": ["half a plane of MgZn, with La at 0.50 Å beneath it as cut", "half a plane of MgZn, with 2 Zn at 1.42 Å beneath it as cut"]}, "method": {"name": "r²SCAN on a slab", "program": "dft", "known_error": "In our r²SCAN tests, work functions were 0.2 eV too low on average and up to 0.7 (37 faces of 16 crystals), and five elements' mean surface energies within 21% of measurement; compounds' are untested."}, "notes": ["The surface stress is rough: in our test on one face of a metal, it went from 0.8 to 1.9 N/m with the mesh and the thickness.", "The cut leaves half of one plane on each side, and a face that ends in a whole plane can have very different values.", "The cut breaks 12.9 La–Mg (3.48 to 3.60 Å), 9.7 La–Zn (3.14 to 3.25 Å), 7.7 Mg–Zn (2.91 to 2.95 Å), 5.2 La–La (3.87 Å) and 1.3 Mg–Mg (3.06 Å) bonds per nm², for the two new faces together.", "The slab's two sides differ, so its energy and stress are their means, and any pair of numbers is in the order of the terminations.", "The slab is bare and stoichiometric. A learned potential (PET-OMat) chose its cut and starting positions, from which r²SCAN relaxed it, with its middle held. A reconstruction may have been missed, and no other thickness was tried."], "values": {"mean_surface_energy_J_per_m2": 0.97, "work_function_eV": [3.32, 3.33], "mean_tensile_surface_stress_averaged_over_directions_N_per_m": 0.6, "outer_atoms_move_out_from_slab_middle_A": [{"Mg": -0.16, "Zn": -0.29}, {"Mg": -0.13, "Zn": -0.33}]}, "structure": {"cell": {"a": 7.46, "c": 4.713}, "sites": [["La", "3f", 0.4207, 0, 0], ["Mg", "3g", 0.7631, 0, 0.5], ["Zn", "1a", 0, 0, 0], ["Zn", "2d", "1/3", "2/3", 0.5]], "relaxed_in": "r²SCAN", "starting_structure": "a calculated one from the Open Quantum Materials Database", "slab": {"atoms": 72, "thickness_A": 11.7, "surface_cell": {"a": 8.82, "b": 17.65, "gamma": 85.9}}}, "ground_state": {"method": "r²SCAN", "program": "dft", "energy_above_hull_meV_per_atom": 0, "magnetic_order": "none"}, "notes_on_the_results": {"notes": ["Another cut of this face gives 0.92 J/m², as the mean of its two sides."]}, "run_times": {"this_property": ["The learned potential PET-OMat, first guess at the structure, which DFT may not use (9 atoms): 8 s on 4 vCPUs (AMD EPYC).", "The learned potential PET-OMat, screening and relaxations of candidate slabs, 3 runs (at most 112 atoms): from 35 s (1 face) to 2.7 min (11 faces) on 16 vCPUs, summing to 4.0 min.", "r²SCAN relaxation in a fixed cell, 4 runs (cell with vacuum): from 25 s (18 atoms, 40 k-points, 5 steps) to 9.0 min (72 atoms, 15 k-points, 8 steps) on 16 vCPUs, summing to 11 min.", "r²SCAN single point, 5 runs: from 21 s (27 atoms, 64 k-points, cell with vacuum) to 5.3 min (72 atoms, 28 k-points, cell with vacuum) on 16 vCPUs, summing to 9.2 min.", "r²SCAN single point, 3 runs (9 atoms): from 28 s (896 k-points) to 3.5 min (1,127 k-points) on 4 vCPUs, summing to 5.7 min.", "Together these used 6.8 vCPU-hours.", "These runs were for 4 cuts of its faces together."]}}